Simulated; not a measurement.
{"formula": "Sc4CuZnAl2", "space_group": "R-3m", "property": "relaxed structure and formation energy", "method": {"name": "r²SCAN", "program": "dft", "known_error": "On alloys and other crystals with few anions or none in our tests, it missed measured formation enthalpies by 0.05 eV per atom and volumes by 1.5% on average. Its competing phases and elements may have used any of our builds. Put on one zero, their energies agreed within 0.13 meV per atom in nine of ten, but about one magnetic run in fifty ended in another state."}, "notes": ["A learned potential took the relaxation's first steps, and DFT finished it. No distortion of lower symmetry was looked for, except any that an order of spins or orbitals brings, so the crystal may be unstable against one.", "The hull is built from a list of measured and predicted phases of these elements, in the same method. Most of those were relaxed by a learned potential and then loosely by DFT, which in a few left the potential's cell as it was.", "In our tests the cohesive energies of 22 transition metals missed by 0.4 eV per atom on average, and a compound carries its elements' errors in proportion.", "The states at the Fermi level are averaged over about 0.1 eV.", "A label such as Sc1 counts that element's sites, in the structure's order.", "The formation energy is relative to hcp Sc (ferromagnetic in r²SCAN, unlike the real metal; the moments lower that metal by about 40 meV per Sc atom), fcc Cu, hcp Zn and fcc Al.", "Our list of phases has no other structure of this formula, so none was compared."], "structure": {"cell": {"a": 4.731, "c": 23.17}, "sites": [["Sc", "6c", 0, 0, 0.1232], ["Sc", "6c", 0, 0, 0.3734], ["Cu", "3a", 0, 0, 0], ["Zn", "3b", 0, 0, 0.5], ["Al", "6c", 0, 0, 0.2491]], "relaxed_in": "r²SCAN", "before_relaxation": {"source": "a calculated one from the Alexandria database", "space_group": "R-3m", "cell": {"a": 4.751, "c": 23.291}, "sites": [["Sc", "6c", 0, 0, 0.1234], ["Sc", "6c", 0, 0, 0.3736], ["Cu", "3a", 0, 0, 0], ["Zn", "3b", 0, 0, 0.5], ["Al", "6c", 0, 0, 0.2493]]}}, "values": {"formation_energy_eV_per_atom": -0.398, "energy_above_hull_meV_per_atom": 30, "cohesive_energy_eV_per_atom": 3.98, "band_gap_eV": 0.0, "states_at_fermi_level_per_eV_per_atom": 0.65, "unenhanced_sommerfeld_coefficient_mJ_per_K2_per_mol_of_atoms": 1.54, "density_g_per_cm3": 4.02, "volume_Å3_per_atom": 18.71, "magnetic_order": "none", "dimensions_of_bonding": 3, "is_polar": false, "nearest_neighbours_Å": {"Sc–Cu": 2.85, "Sc–Al": 2.88, "Sc–Zn": 2.91}, "neighbours": {"Sc1": "1 Cu at 2.85 Å, 4 Al (3 at 2.88 and 1 at 2.92 Å), 3 Zn at 2.91 Å and 6 Sc (3 at 3.34 and 3 at 3.39 Å)", "Sc2": "4 Al (1 at 2.88 and 3 at 2.92 Å), 3 Cu at 2.88 Å, 1 Zn at 2.93 Å and 6 Sc (3 at 3.30 and 3 at 3.34 Å)", "Cu": "8 Sc (2 at 2.85 and 6 at 2.88 Å) and 6 Al at 3.36 Å", "Zn": "8 Sc (6 at 2.91 and 2 at 2.93 Å)", "Al": "8 Sc (4 at 2.88 and 4 at 2.92 Å), 3 Zn at 3.33 Å and 3 Cu at 3.36 Å"}, "lowest_mixture_of_other_formulas": [{"formula": "Sc2Al", "space_group": "P6_3/mmc", "share_of_atoms": 0.375, "formation_energy_eV_per_atom": -0.376, "structure_is_from": "the Materials Project"}, {"formula": "ScCuAl", "space_group": "P-62m", "share_of_atoms": 0.375, "formation_energy_eV_per_atom": -0.493, "structure_is_by_analogy": true}, {"formula": "ScZn", "space_group": "Pm-3m", "share_of_atoms": 0.25, "formation_energy_eV_per_atom": -0.407, "structure_is_from": "the Materials Project"}], "energy_above_that_mixture_meV_per_atom": 30}, "notes_on_the_results": {"notes": ["No lower state came from starting with parallel or opposed spins."]}, "run_times": {"relaxation_and_ground_state": ["The learned potential PET-MAD, first guess at the structure, which DFT may not use (8 atoms): 22 s on 4 vCPUs (AMD EPYC).", "r²SCAN single point, 11 runs: from 9 s (8 atoms, 64 k-points, spin-polarised) to 22 s (16 atoms, 128 k-points, spin-polarised, light settings) on 4 vCPUs (AMD EPYC), summing to 2.5 min.", "r²SCAN relaxation (8 atoms, 256 k-points, 4 steps): 13 s on 4 vCPUs (AMD EPYC).", "r²SCAN single point with band energies (8 atoms, 338 k-points, bands at 154 k-points): 8 s on 16 vCPUs (AMD EPYC).", "Together these used 15 vCPU-minutes."]}}